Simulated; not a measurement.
{"formula": "Ga2Al4O9", "space_group": "P-3c1", "property": "Seebeck coefficient against doping and temperature", "of": {"carriers": "holes"}, "method": {"name": "Boltzmann equation at a constant relaxation time, on HSE06's bands with spin–orbit coupling, as our own script fitted them to its levels and r²SCAN's", "program": "The DFT code and BoltzTraP2 26.3.1", "known_error": "In our only tests with gaps over 1 eV in r²SCAN, on three oxides and TiCoSb, whose gaps reach 2.2 eV, it fell short of all 14 measured coefficients, typically by a third. Our checks add no k-points between the lines that a note describes, so a value can occasionally be off by several times what they show, above all where many bands cross near an edge, as in a supercell."}, "notes": ["Each mass is that of one parabolic band with as many holes and the same conductivity or Seebeck coefficient.", "The values without an axis are for grains of all orientations side by side.", "While one sign of carrier conducts, the coefficient depends on how the relaxation time changes with energy, and not on its length. The second set of values has scattering in proportion to the density of states, which in doped crystals missed measurements by more, nearly always falling short, and sometimes had the wrong sign.", "Doping only moves the Fermi level in the static crystal's bands, which is crude at 10²¹ per cm³. Phonon drag and polarons are left out, and whether the crystal can be so doped or so heated isn't calculated.", "The remaining notes are on the crystal's structure and ground state.", "The gap in r²SCAN is typically 20 to 30% too narrow, by our tests."], "caution": "Some of these results are doubtful; see the notes after them.", "structure": {"cell": {"a": 4.835, "c": 13.152}, "sites": [["Ga", "4c", 0, 0, 0.1448], ["Al", "4d", "1/3", "2/3", 0.018], ["Al", "4d", "1/3", "2/3", 0.3142], ["O", "6f", 0.3159, 0, 0.25], ["O", "12g", 0.0275, 0.3713, 0.918]], "relaxed_in": "r²SCAN", "starting_structure": "a calculated one from the Alexandria database"}, "values": {"net_doping_per_cm3": [1e+18, 1e+19, 1e+20, 1e+21], "seebeck_coefficient_microvolt_per_K": {"300 K": [733, 534, 338, 155], "600 K": [813, 615, 417, 222], "900 K": [856, 657, 459, 262]}, "seebeck_coefficient_with_scattering_by_density_of_states_microvolt_per_K": {"300 K": [686, 488, 293, 122], "600 K": [772, 573, 376, 183], "900 K": [817, 618, 420, 224]}, "seebeck_coefficient_by_axis_microvolt_per_K": {"a": {"300 K": [739, 541, 345, 164], "600 K": [817, 618, 420, 224], "900 K": [853, 655, 456, 259]}, "c": {"300 K": [721, 522, 325, 135], "600 K": [806, 607, 410, 218], "900 K": [861, 662, 464, null]}}, "conductivity_over_relaxation_time_1e18_per_ohm_m_s": {"300 K": [0.0096, 0.096, 0.94, 8.4], "600 K": [0.0073, 0.073, 0.73, 6.9], "900 K": [0.0058, 0.058, 0.58, 5.6]}, "conductivity_over_relaxation_time_by_axis_1e18_per_ohm_m_s": {"a": {"300 K": [0.0093, 0.093, 0.91, 8.4], "600 K": [0.0075, 0.075, 0.75, 7.1], "900 K": [0.006, 0.06, 0.59, 5.7]}, "c": {"300 K": [0.01, 0.1, 1.0, 8.5], "600 K": [0.007, 0.07, 0.7, 6.4], "900 K": [0.0056, 0.056, 0.55, null]}}, "fermi_level_below_the_valence_band_top_eV": {"300 K": [-0.16, -0.1, -0.04, 0.03], "600 K": [-0.38, -0.26, -0.14, -0.01], "900 K": [-0.62, -0.44, -0.26, -0.07]}, "conductivity_mass_in_electron_masses": {"300 K": [2.9, 2.9, 3.0, 3.3], "600 K": [3.8, 3.8, 3.9, 4.1], "900 K": [4.8, 4.8, 4.8, 5.1]}, "seebeck_mass_in_electron_masses": {"300 K": [6.4, 6.4, 6.4, 6.4], "600 K": [5.9, 5.9, 5.9, 5.8], "900 K": [5.5, 5.5, 5.5, 5.4]}, "highest_power_factor_over_relaxation_time_1e10_W_per_m_K2_s": {"300 K": 20, "600 K": 34, "900 K": 38}, "doping_at_that_power_factor_per_cm3": {"300 K": 9e+20, "600 K": 1e+21, "900 K": 1e+21}, "seebeck_coefficient_at_that_power_factor_microvolt_per_K": {"300 K": 160, "600 K": 222, "900 K": 262}, "gap_of_these_bands_eV": 6.62}, "ground_state": {"method": "r²SCAN", "program": "dft", "energy_above_hull_meV_per_atom": 14, "magnetic_order": "none"}, "notes_on_the_results": {"notes": ["The bands are r²SCAN's, corrected by a fit to HSE06's own levels at 37 k-points. Near the edges the fit misses a point that is left out of it by about 3 meV, on average.", "The bands have a gap of 6.62 eV, against a gap of 5.57 eV in r²SCAN with spin–orbit coupling.", "The sums count the calculated bands' states within 1.2 eV of the band edges, with BoltzTraP2's limit on the Fermi function's argument (fd._FD_XMAX) set to 60. For the second set, our script finds the mean squared velocity at each energy in bins of 0.005 meV, on up to eight randomly shifted k-meshes.", "BoltzTraP2 interpolated the bands from 198 k-points that symmetry leaves distinct, and misses further points near the edges by about 1 meV. The crystal's lattice planes lie up to 13.2 Å apart, so each k-point near a band edge was put on a line of 12 across the zone, at right angles to those planes. As a check, the sums were repeated with lines of half as many, and with a Fourier series that is smoother from one line to the next, each time with other random shifts. That changes the given tables of Seebeck coefficients and conductivities by 5% or less, with a coefficient's size taken as at least 86 μV/K and at most 500. Any that it changes by over 5%, or doesn't give, is null, as is an axis's coefficient wherever its conductivity is. So is any mass or power factor that rests on one, or itself changes by over 10%, or whose best doping isn't settled.", "The highest power factor is sought among the dopings of 10¹⁷ to 10²¹ per cm³ that give the coefficient the carriers' own sign, and leave the Fermi level within 0.5 eV of the gap. At 600 and 900 K it is still rising at one of those limits."]}, "run_times": {"this_property": ["r²SCAN+SOC single point with band energies, 6 runs (30 atoms, 50 k-points): from 19 s (bands at 7 k-points) to 88 s (bands at 67 k-points) on 16 vCPUs, summing to 3.8 min.", "Gaussian-process model of a hybrid's correction to the bands, 3 runs: 1 s each on 4 vCPUs (AMD EPYC), summing to 3 s.", "HSE06+SOC single point with band energies, 5 runs (30 atoms, 36 k-points, bands at 6 k-points, light settings): 2.2 to 3.3 min each on 32 vCPUs (AMD EPYC), summing to 13 min.", "BoltzTraP2, band interpolation and Boltzmann transport, 3 runs (30 atoms, 20 bands): from 41 s to 44 s (both of those: 198 irreducible k-points) on 4 vCPUs (Intel Xeon), summing to 2.1 min.", "Together these used 7.9 vCPU-hours."]}}